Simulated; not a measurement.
{"material": "GaN/In₀.₁₈₇₅Al₀.₆₂₅Ga₀.₁₈₇₅N on GaN(0001)", "family": "junctions of wurtzite nitrides and oxides", "design": {"substrate": "GaN", "face": "0001", "first": "GaN", "second": "In0.1875Al0.625Ga0.1875N"}, "junction": "GaN/In₀.₁₈₇₅Al₀.₆₂₅Ga₀.₁₈₇₅N on GaN(0001)", "substrate": "GaN", "face": "0001", "method": "VASP 6.6.1, with our DFT code for larger cells. Each layer is strained to the substrate's lattice and relaxed in r²SCAN+rVV10. Its band edges are HSE06's, plus the shift that spin–orbit coupling gives the valence edge in r²SCAN. A superlattice of the two, relaxed in r²SCAN, lines them up. An alloy's conduction edge is the centre of its lowest unfolded valley. For the second layer, our DFT code then relaxed the small cell and several random ones of 256 atoms in r²SCAN+rVV10, under the same strain, and calculated their levels in HSE06. The random cells' mean edges take the place of the small cell's. They are lined up with that cell by the mean potential at their atoms. The two programs' energies are matched at the small cell's highest filled and lowest empty levels, and our DFT code's unfolded weights are scaled to match VASP's in the small cell. The superlattice, the spin–orbit shift and the structures that are shown are the small cell's.", "check_against_measurements": {"summary": "Against ten measured wurtzite junctions, all with GaN or ZnO as one side, changes in the barrier for holes were worse than predicting none. That comes from ScAlN on GaN, which missed a second-hand value (Jin et al., 2020, as quoted by Lonergan et al., 2026) by 0.79 eV. Our DFT code gives the same barrier within 0.01, and the cause is unchecked. Scandium was left out of these rules after that was seen. The other nine missed by 0.07 on average, where their measured barriers average only 0.11 and none is over 0.25, so they miss the bar too. Of four barriers for electrons, two came out at about half the measured value, and one at over twice it. Larger barriers are unchecked, and the gaps weren't scored.", "properties": {"barrier for electrons": {"bar": "missed, with only four measured junctions against the six needed, which were 0.18 eV off on barriers that average 0.33", "least_change_taken_as_resolved": "0.35 eV"}, "barrier for holes": {"bar": "missed, with an error in a change of 0.25 eV, or 0.09 without one junction with scandium, where predicting no change has 0.17 and the bar is half of that", "least_change_taken_as_resolved": "0.35 eV"}}, "failed": {"barrier for holes, counting one junction with scandium, which was then left out of the family": "an error in a change of 0.25 eV, against a bar of 0.09 and 0.17 for predicting no change"}}, "limits": "The atoms are at rest and the interfaces abrupt. Each layer is taken as coherent and uniform, whether or not it could be grown so. This method's gaps are mostly too small, by up to about 0.3 eV in cubic III–V compounds, 0.5 in cubic II–VI ones and 0.9 in ZnO, so it can close a narrow gap that is really open. On this polar face the layers' polarisation gives them fields. The barriers are the steps at the interfaces, without those. The random cells' standard errors are only from the scatter between them, and their edges aren't known to have converged with their size. In the second layer, the highest level of some random cells is a tail state with little of Γ's weight, and their band itself lies lower. The line-up is the mean over two cuts of the alloy's cell, of which the first is shown. The check against measurements was made without the larger cells, so it doesn't test that step.", "definition": "A barrier is the step in energy that a carrier meets in passing from the first layer into the second, as the mean of the superlattice's two interfaces. For electrons it is the second layer's conduction edge less the first's, and for holes the first layer's valence edge less the second's.", "barriers_eV": {"HSE06": {"electrons": 0.108, "holes": 0.251}, "HSE06 with spin–orbit coupling": {"electrons": 0.108, "holes": 0.251}}, "alignment_as_calculated": "of type I, with both carriers in the first layer, though its smaller barrier is near enough to zero for the method's error to change the type", "fields_along_0001_in_the_superlattices_layers_MV_per_cm": [-1.1, 1.0], "first_layer": {"material": "GaN", "cell": "four atoms", "unstrained_a_by_Vegards_law_A": 3.182, "mean_strain_in_plane_percent": 0.0, "strain_along_growth_axis_percent": -0.0, "mean_tensile_stress_in_plane_GPa": 0.0, "mean_bond_lengths_A": {"Ga–N": 1.947}, "band_gap_eV": {"HSE06": 3.224, "HSE06 with spin–orbit coupling": 3.223}, "HSE06_valleys_above_conduction_edge_eV": {"Γ": [-0.0], "U": [2.18, 2.18, 2.18], "K": [3.11], "M": [3.15, 3.15, 3.15]}, "r2SCAN_splitting_of_top_two_valence_bands_eV": 0.004, "structure_before_relaxing": {"cell_A": [[3.182, 0.0, 0.0], [-1.591, 2.756, 0.0], [0.0, 0.0, 5.181]], "symbols": ["Ga", "N", "Ga", "N"], "positions_A": [[0.0, 1.837, 1.295], [0.0, 1.837, 3.238], [1.591, 0.919, 3.886], [1.591, 0.919, 0.648]]}, "structure_after_relaxing": {"cell_A": [[3.182, 0.0, 0.0], [-1.591, 2.756, 0.0], [0.0, 0.0, 5.181]], "symbols": ["Ga", "N", "Ga", "N"], "positions_A": [[0.0, 1.837, 1.291], [0.0, 1.837, 3.243], [1.591, 0.919, 3.881], [1.591, 0.919, 0.652]]}}, "second_layer": {"material": "In0.1875Al0.625Ga0.1875N", "cell": "one special quasirandom structure of 32 atoms, and 12 random cells of 256 for its edges", "unstrained_a_by_Vegards_law_A": 3.199, "mean_strain_in_plane_percent": -0.53, "strain_along_growth_axis_percent": 0.56, "mean_tensile_stress_in_plane_GPa": -2.1, "mean_bond_lengths_A": {"Al–N": 1.906, "Ga–N": 1.951, "In–N": 2.095}, "band_gap_eV": {"HSE06": 3.583, "HSE06 with spin–orbit coupling": 3.581}, "standard_errors_of_the_random_cells_mean_eV": {"valence_edge": 0.015, "conduction_edge": 0.005, "gap": 0.019}, "small_cells_HSE06_valleys_above_its_own_conduction_edge_eV": {"Γ": [0.0], "U": [1.85, 1.79, 1.8], "K": [2.31], "M": [2.69, 2.71, 2.66]}, "small_cells_r2SCAN_splitting_of_top_two_valence_bands_by_strain_and_its_low_symmetry_eV": 0.044, "small_cells_own_highest_level_above_the_valence_edge_eV": -0.003, "structure_before_relaxing": {"cell_A": [[6.364, 0.0, 0.0], [-3.182, 5.511, 0.0], [0.0, 0.0, 10.331]], "symbols": ["In", "N", "Ga", "N", "Al", "N", "Al", "N", "Ga", "N", "In", "N", "Al", "N", "Al", "N", "Al", "N", "Al", "N", "Al", "N", "In", "N", "Al", "N", "Al", "N", "Al", "N", "Ga", "N"], "positions_A": [[0.0, 1.837, 1.291], [0.0, 1.837, 3.228], [1.591, 0.919, 3.874], [1.591, 0.919, 0.646], [0.0, 1.837, 6.457], [0.0, 1.837, 8.394], [1.591, 0.919, 9.04], [1.591, 0.919, 5.811], [-1.591, 4.593, 1.291], [-1.591, 4.593, 3.228], [0.0, 3.674, 3.874], [0.0, 3.674, 0.646], [-1.591, 4.593, 6.457], [-1.591, 4.593, 8.394], [0.0, 3.674, 9.04], [0.0, 3.674, 5.811], [3.182, 1.837, 1.291], [3.182, 1.837, 3.228], [4.773, 0.919, 3.874], [4.773, 0.919, 0.646], [3.182, 1.837, 6.457], [3.182, 1.837, 8.394], [4.773, 0.919, 9.04], [4.773, 0.919, 5.811], [1.591, 4.593, 1.291], [1.591, 4.593, 3.228], [3.182, 3.674, 3.874], [3.182, 3.674, 0.646], [1.591, 4.593, 6.457], [1.591, 4.593, 8.394], [3.182, 3.674, 9.04], [3.182, 3.674, 5.811]]}, "structure_after_relaxing": {"cell_A": [[6.364, 0.0, 0.0], [-3.182, 5.511, 0.0], [0.0, 0.0, 10.356]], "symbols": ["In", "N", "Ga", "N", "Al", "N", "Al", "N", "Ga", "N", "In", "N", "Al", "N", "Al", "N", "Al", "N", "Al", "N", "Al", "N", "In", "N", "Al", "N", "Al", "N", "Al", "N", "Ga", "N"], "positions_A": [[0.042, 1.847, 1.301], [-0.034, 1.714, 3.404], [1.595, 0.897, 3.937], [1.748, 0.907, 0.526], [0.007, 1.821, 6.484], [0.117, 1.892, 8.384], [1.614, 0.928, 8.987], [1.592, 0.892, 5.898], [-1.584, 4.615, 1.213], [-1.727, 4.636, 3.168], [-0.018, 3.715, 3.945], [0.056, 3.811, 0.542], [-1.615, 4.586, 6.515], [-1.576, 4.608, 8.42], [0.018, 3.683, 8.979], [-0.016, 3.675, 6.053], [3.175, 1.836, 1.329], [3.202, 1.856, 3.268], [4.759, 0.895, 3.916], [4.649, 0.858, 0.792], [3.168, 1.848, 6.414], [3.058, 1.886, 8.284], [4.743, 0.915, 9.043], [4.762, 0.901, 5.858], [1.6, 4.597, 1.298], [1.705, 4.654, 3.2], [3.175, 3.687, 3.865], [3.146, 3.643, 0.673], [1.608, 4.572, 6.466], [1.585, 4.468, 8.328], [3.17, 3.657, 9.046], [3.188, 3.68, 5.795]]}}, "superlattice_before_relaxing": {"cell_A": [[6.364, 0.0, 0.0], [-3.182, 5.511, 0.0], [0.0, 0.0, 31.076]], "symbols": ["Ga", "N", "Ga", "N", "Ga", "N", "Ga", "N", "Ga", "N", "Ga", "N", "Ga", "N", "Ga", "N", "Ga", "N", "Ga", "N", "Ga", "N", "Ga", "N", "Ga", "N", "Ga", "N", "Ga", "N", "Ga", "N", "Ga", "N", "Ga", "N", "Ga", "N", "Ga", "N", "Ga", "N", "Ga", "N", "Ga", "N", "Ga", "N", "In", "N", "Ga", "N", "Al", "N", "Al", "N", "Ga", "N", "In", "N", "Al", "N", "Al", "N", "Al", "N", "Al", "N", "Al", "N", "In", "N", "Al", "N", "Al", "N", "Al", "N", "Ga", "N", "In", "N", "Ga", "N", "Ga", "N", "In", "N", "Al", "N", "Al", "N", "Al", "N", "Al", "N"], "positions_A": [[0.0, 1.837, 1.291], [-0.0, 1.837, 3.243], [1.591, 0.919, 3.881], [1.591, 0.919, 0.652], [0.0, 1.837, 6.471], [-0.0, 1.837, 8.423], [1.591, 0.919, 9.062], [1.591, 0.919, 5.833], [0.0, 1.837, 11.652], [-0.0, 1.837, 13.604], [1.591, 0.919, 14.243], [1.591, 0.919, 11.014], [-1.591, 4.593, 1.291], [-1.591, 4.593, 3.243], [-0.0, 3.674, 3.881], [0.0, 3.674, 0.652], [-1.591, 4.593, 6.471], [-1.591, 4.593, 8.423], [-0.0, 3.674, 9.062], [0.0, 3.674, 5.833], [-1.591, 4.593, 11.652], [-1.591, 4.593, 13.604], [-0.0, 3.674, 14.243], [0.0, 3.674, 11.014], [3.182, 1.837, 1.291], [3.182, 1.837, 3.243], [4.773, 0.919, 3.881], [4.773, 0.919, 0.652], [3.182, 1.837, 6.471], [3.182, 1.837, 8.423], [4.773, 0.919, 9.062], [4.773, 0.919, 5.833], [3.182, 1.837, 11.652], [3.182, 1.837, 13.604], [4.773, 0.919, 14.243], [4.773, 0.919, 11.014], [1.591, 4.593, 1.291], [1.591, 4.593, 3.243], [3.182, 3.674, 3.881], [3.182, 3.674, 0.652], [1.591, 4.593, 6.471], [1.591, 4.593, 8.423], [3.182, 3.674, 9.062], [3.182, 3.674, 5.833], [1.591, 4.593, 11.652], [1.591, 4.593, 13.604], [3.182, 3.674, 14.243], [3.182, 3.674, 11.014], [0.042, 1.847, 16.843], [-0.034, 1.714, 18.946], [1.595, 0.897, 19.48], [1.748, 0.907, 16.069], [0.007, 1.821, 22.027], [0.117, 1.892, 23.926], [1.614, 0.928, 24.53], [1.592, 0.892, 21.441], [-1.584, 4.615, 16.755], [-1.727, 4.636, 18.711], [-0.018, 3.715, 19.488], [0.056, 3.811, 16.085], [-1.615, 4.586, 22.058], [-1.576, 4.608, 23.962], [0.018, 3.683, 24.522], [-0.016, 3.675, 21.596], [3.175, 1.836, 16.871], [3.202, 1.856, 18.811], [4.759, 0.895, 19.459], [4.649, 0.858, 16.335], [3.168, 1.848, 21.957], [3.058, 1.886, 23.826], [4.743, 0.915, 24.586], [4.762, 0.901, 21.4], [1.6, 4.597, 16.84], [1.705, 4.654, 18.743], [3.175, 3.687, 19.407], [3.146, 3.643, 16.216], [1.608, 4.572, 22.009], [1.585, 4.468, 23.871], [3.17, 3.657, 24.588], [3.188, 3.68, 21.337], [0.042, 1.847, 27.199], [-0.034, 1.714, 29.302], [1.595, 0.897, 29.835], [1.748, 0.907, 26.424], [-1.584, 4.615, 27.111], [-1.727, 4.636, 29.067], [-0.018, 3.715, 29.843], [0.056, 3.811, 26.44], [3.175, 1.836, 27.227], [3.202, 1.856, 29.167], [4.759, 0.895, 29.814], [4.649, 0.858, 26.69], [1.6, 4.597, 27.196], [1.705, 4.654, 29.098], [3.175, 3.687, 29.763], [3.146, 3.643, 26.571]]}, "superlattice_after_relaxing": {"cell_A": [[6.364, 0.0, 0.0], [-3.182, 5.511, 0.0], [0.0, 0.0, 31.076]], "symbols": ["Ga", "N", "Ga", "N", "Ga", "N", "Ga", "N", "Ga", "N", "Ga", "N", "Ga", "N", "Ga", "N", "Ga", "N", "Ga", "N", "Ga", "N", "Ga", "N", "Ga", "N", "Ga", "N", "Ga", "N", "Ga", "N", "Ga", "N", "Ga", "N", "Ga", "N", "Ga", "N", "Ga", "N", "Ga", "N", "Ga", "N", "Ga", "N", "In", "N", "Ga", "N", "Al", "N", "Al", "N", "Ga", "N", "In", "N", "Al", "N", "Al", "N", "Al", "N", "Al", "N", "Al", "N", "In", "N", "Al", "N", "Al", "N", "Al", "N", "Ga", "N", "In", "N", "Ga", "N", "Ga", "N", "In", "N", "Al", "N", "Al", "N", "Al", "N", "Al", "N"], "positions_A": [[-0.016, 1.787, 1.308], [-0.007, 1.806, 3.262], [1.59, 0.907, 3.895], [1.598, 0.89, 0.677], [-0.004, 1.83, 6.478], [-0.003, 1.835, 8.431], [1.584, 0.915, 9.072], [1.589, 0.911, 5.847], [-0.003, 1.842, 11.675], [-0.002, 1.848, 13.644], [1.615, 0.925, 14.232], [1.584, 0.922, 11.027], [-1.623, 4.577, 1.342], [-1.61, 4.579, 3.282], [-0.002, 3.655, 3.872], [-0.005, 3.659, 0.851], [-1.591, 4.584, 6.477], [-1.592, 4.59, 8.431], [-0.005, 3.67, 9.072], [-0.004, 3.663, 5.833], [-1.597, 4.594, 11.658], [-1.599, 4.596, 13.613], [0.005, 3.706, 14.249], [-0.004, 3.676, 11.027], [3.188, 1.828, 1.278], [3.183, 1.827, 3.241], [4.767, 0.905, 3.904], [4.755, 0.886, 0.597], [3.176, 1.826, 6.493], [3.177, 1.832, 8.442], [4.772, 0.916, 9.07], [4.765, 0.91, 5.853], [3.181, 1.846, 11.642], [3.184, 1.856, 13.583], [4.748, 0.92, 14.236], [4.775, 0.923, 11.023], [1.615, 4.585, 1.326], [1.604, 4.582, 3.272], [3.178, 3.653, 3.917], [3.18, 3.663, 0.576], [1.582, 4.582, 6.481], [1.584, 4.59, 8.434], [3.179, 3.674, 9.062], [3.177, 3.661, 5.861], [1.592, 4.595, 11.651], [1.598, 4.599, 13.597], [3.175, 3.676, 14.26], [3.18, 3.681, 11.011], [0.0, 1.831, 16.849], [-0.032, 1.727, 18.952], [1.607, 0.917, 19.474], [1.736, 0.907, 16.165], [0.013, 1.833, 22.017], [0.123, 1.9, 23.91], [1.618, 0.933, 24.511], [1.597, 0.906, 21.431], [-1.6, 4.618, 16.814], [-1.721, 4.647, 18.749], [0.005, 3.731, 19.475], [0.044, 3.818, 16.199], [-1.611, 4.596, 22.039], [-1.573, 4.615, 23.939], [0.021, 3.691, 24.502], [-0.011, 3.685, 21.583], [3.194, 1.841, 16.853], [3.227, 1.867, 18.796], [4.769, 0.914, 19.477], [4.641, 0.862, 16.18], [3.17, 1.859, 21.953], [3.061, 1.893, 23.815], [4.749, 0.922, 24.566], [4.764, 0.911, 21.403], [1.607, 4.627, 16.83], [1.721, 4.691, 18.731], [3.179, 3.7, 19.407], [3.144, 3.656, 16.233], [1.609, 4.58, 22.003], [1.589, 4.475, 23.858], [3.176, 3.665, 24.571], [3.186, 3.688, 21.33], [0.047, 1.852, 27.169], [-0.029, 1.711, 29.266], [1.602, 0.898, 29.799], [1.751, 0.905, 26.399], [-1.58, 4.615, 27.092], [-1.719, 4.629, 29.048], [-0.006, 3.709, 29.825], [0.057, 3.815, 26.414], [3.178, 1.836, 27.195], [3.203, 1.853, 29.123], [4.759, 0.889, 29.754], [4.653, 0.86, 26.665], [1.604, 4.596, 27.165], [1.708, 4.646, 29.059], [3.175, 3.679, 29.724], [3.151, 3.646, 26.546]]}, "run_times": ["r²SCAN+rVV10 relaxation of the 32-atom cell in our DFT code (32 atoms): 18 s on 16 vCPUs (AMD EPYC).", "HSE06 levels of the 32-atom cell in our DFT code (32 atoms): 25 s on 16 vCPUs (AMD EPYC).", "r²SCAN+rVV10 relaxation of a random cell of 256 atoms in our DFT code, 12 runs (256 atoms): 135 to 383 s each on 32 vCPUs (AMD EPYC, Intel Xeon).", "HSE06 levels of a random cell of 256 atoms in our DFT code, 12 runs (256 atoms): 12 to 18 s each on one H200."]}